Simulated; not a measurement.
{"formula": "Na4OIBr", "space_group": "I4mm", "property": "Bader charges", "method": {"name": "r²SCAN, with Bader's analysis of the density", "program": "our DFT code", "known_error": "In our tests on over 100 crystals, our DFT code's and VASP's mean charges of an element differed by 0.01 e in the median, and by about 0.3 e at most, in perchlorates, where our DFT code's match a calculation with all the electrons."}, "notes": ["A Bader charge is not an oxidation state: in a salt it's usually smaller, and in an alloy it also counts how the atoms share the space.", "Our own script averages the atoms' charges, and gives any maximum of the density on a bond between two like atoms of a non-metal or metalloid to those atoms.", "The values leave out spin–orbit coupling.", "The remaining notes are on the crystal's structure and ground state.", "The gap in r²SCAN is typically 20 to 30% too narrow, by our tests."], "values": {"mean_charges_e": {"Na": 0.85, "O": -1.62, "I": -0.88, "Br": -0.91}, "mean_basin_volumes_Å3": {"Na": 9.7, "O": 21.6, "I": 54.1, "Br": 46.6}}, "structure": {"cell": {"a": 4.565, "c": 15.455}, "sites": [["Na", "2a", 0, 0, 0], ["Na", "2a", 0, 0, 0.2927], ["Na", "4b", 0, 0.5, 0.1418], ["O", "2a", 0, 0, 0.1451], ["I", "2a", 0, 0, 0.8001], ["Br", "2a", 0, 0, 0.4992]], "relaxed_in": "r²SCAN", "starting_structure": "a calculated one from the Open Quantum Materials Database"}, "ground_state": {"method": "r²SCAN", "program": "our DFT code", "energy_above_hull_meV_per_atom": 7, "magnetic_order": "none"}, "run_times": {"this_property": ["Our DFT code, r²SCAN single point with Bader charges (7 atoms, 243 k-points): 18 s on 4 vCPUs (Intel Xeon)."]}}